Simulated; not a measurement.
{"formula": "Cu2SiSe3", "space_group": "Cmc2_1", "property": "Seebeck coefficient against doping and temperature", "of": {"carriers": "electrons"}, "method": {"name": "Boltzmann equation at a constant relaxation time, on HSE06's bands with spin–orbit coupling, as our own script fitted them to its levels and r²SCAN's", "program": "The DFT code and BoltzTraP2 26.3.1", "known_error": "In our tests on 16 doped crystals with gaps under 1 eV in r²SCAN, it missed 66 measured coefficients by 20 μV/K in the median, and nine in ten by under 70."}, "notes": ["BoltzTraP2 interpolated the bands from 265 k-points that symmetry leaves distinct, and misses further points near the edges by about 2 meV.", "Each mass is that of one parabolic band with as many electrons and the same conductivity or Seebeck coefficient.", "The values without an axis are for grains of all orientations side by side.", "While one sign of carrier conducts, the coefficient depends on how the relaxation time changes with energy, and not on its length. The second set of values has scattering in proportion to the density of states, which in doped crystals missed measurements by more, nearly always falling short, and sometimes had the wrong sign.", "The highest power factor is sought among the dopings of 10¹⁷ to 10²¹ per cm³ that give the coefficient the carriers' own sign, and leave the Fermi level within 0.5 eV of the gap.", "Doping only moves the Fermi level in the static crystal's bands, which is crude at 10²¹ per cm³. Phonon drag and polarons are left out, and whether the crystal can be so doped or so heated isn't calculated.", "The remaining notes are on the crystal's structure and ground state.", "r²SCAN puts Cu's and Ag's filled d levels too high, so such a compound's gap is typically 0.6 to 1.1 eV too narrow, and can close."], "caution": "Some of these results are doubtful; see the notes after them.", "values": {"net_doping_per_cm3": [1e+18, 1e+19, 1e+20, 1e+21], "seebeck_coefficient_microvolt_per_K": {"300 K": [-384, -234, -129, -39], "600 K": [-576, -383, -212, -77], "900 K": [-656, -458, -270, -109]}, "seebeck_coefficient_with_scattering_by_density_of_states_microvolt_per_K": {"300 K": [-234, -61, -15, 3], "600 K": [-393, -202, -60, -7], "900 K": [-492, -297, -123, -22]}, "seebeck_coefficient_by_axis_microvolt_per_K": {"a": {"300 K": [-390, -240, -130, -34], "600 K": [-576, -382, -209, -66], "900 K": [-648, -451, -261, -94]}, "b": {"300 K": [-390, -239, -129, -39], "600 K": [-576, -383, -210, -72], "900 K": [-652, -454, -265, -100]}, "c": {"300 K": [-377, -227, -129, -43], "600 K": [-576, -384, -216, -85], "900 K": [-662, -465, -278, -121]}}, "conductivity_over_relaxation_time_1e18_per_ohm_m_s": {"300 K": [0.11, 0.94, 6.7, 43], "600 K": [0.067, 0.65, 5.8, 39], "900 K": [0.05, 0.49, 4.6, 33]}, "conductivity_over_relaxation_time_by_axis_1e18_per_ohm_m_s": {"a": {"300 K": [0.09, 0.78, 5.8, 35], "600 K": [0.056, 0.55, 4.9, 31], "900 K": [0.041, 0.41, 3.8, 26]}, "b": {"300 K": [0.084, 0.73, 5.4, 34], "600 K": [0.052, 0.51, 4.6, 30], "900 K": [0.039, 0.39, 3.6, 25]}, "c": {"300 K": [0.15, 1.3, 8.9, 61], "600 K": [0.091, 0.89, 7.8, 55], "900 K": [0.069, 0.68, 6.5, 49]}}, "undoped_seebeck_coefficient_microvolt_per_K": {"900 K": -365}, "undoped_seebeck_coefficient_with_scattering_by_density_of_states_microvolt_per_K": {"900 K": -790}, "undoped_seebeck_coefficient_by_axis_microvolt_per_K": {"a": {"900 K": -465}, "b": {"900 K": -213}, "c": {"900 K": -404}}, "undoped_conductivity_over_relaxation_time_1e18_per_ohm_m_s": {"900 K": 0.00026}, "undoped_conductivity_over_relaxation_time_by_axis_1e18_per_ohm_m_s": {"a": {"900 K": 0.0002}, "b": {"900 K": 0.00023}, "c": {"900 K": 0.00035}}, "undoped_carriers_of_each_sign_per_cm3": {"900 K": 3500000000000000.0}, "fermi_level_above_the_conduction_band_bottom_eV": {"300 K": [-0.03, 0.04, 0.12, 0.31], "600 K": [-0.17, -0.05, 0.08, 0.29], "900 K": [-0.35, -0.17, 0.01, 0.25]}, "conductivity_mass_in_electron_masses": {"300 K": [0.26, 0.3, 0.42, 0.65], "600 K": [0.42, 0.43, 0.49, 0.73], "900 K": [0.57, 0.57, 0.61, 0.85]}, "seebeck_mass_in_electron_masses": {"300 K": [0.43, 0.59, 1.1, 1.3], "600 K": [0.95, 0.98, 1.1, 1.3], "900 K": [1.2, 1.2, 1.2, 1.3]}, "highest_power_factor_over_relaxation_time_1e10_W_per_m_K2_s": {"300 K": 12, "600 K": 31, "900 K": 46}, "doping_at_that_power_factor_per_cm3": {"300 K": 2e+20, "600 K": 3e+20, "900 K": 4e+20}, "seebeck_coefficient_at_that_power_factor_microvolt_per_K": {"300 K": -106, "600 K": -141, "900 K": -163}, "gap_of_these_bands_eV": 1.68}, "structure": {"cell": {"a": 11.557, "b": 6.717, "c": 6.399}, "sites": [["Cu", "8b", 0.1627, 0.1639, 0], ["Si", "4a", 0, 0.3303, 0.4717], ["Se", "4a", 0, 0.3391, 0.8485], ["Se", "8b", 0.1639, 0.1739, 0.3731]], "relaxed_in": "r²SCAN", "starting_structure": "a calculated one from the Open Quantum Materials Database"}, "ground_state": {"method": "r²SCAN", "program": "dft", "energy_above_hull_meV_per_atom": 24, "magnetic_order": "none"}, "notes_on_the_results": {"notes": ["The bands are r²SCAN's, corrected by a fit to HSE06's own levels at 38 k-points. Near the edges the fit misses a point that is left out of it by about 6 meV, on average.", "The bands have a gap of 1.68 eV, against a gap of 0.91 eV in r²SCAN with spin–orbit coupling.", "Within 0.3 eV of their bottom, the conduction bands have minima at Γ (one valley), at a point near k = (0.99, 0.32, 0.28) (4 valleys, in one spin–orbit branch, 0.07 eV higher) and at a point near k = (0, 0.67, 0.3) (4 valleys, in one spin–orbit branch, 0.09 eV higher). Here k is in the reciprocal axes of the conventional cell. Valleys with a barrier of under 15 meV between them count as one. Where the coupling parts the spins, a valley that is named for a point may lie beside it.", "The undoped values hang on the gap, and the coefficient above all on the assumption that electrons and holes have the same relaxation time. At 900 K they hold only for a perfect crystal, since a real one's defects can outnumber so few carriers. At 900 K the coefficient can be tens of μV/K off, since the sums count no state over 18 kT from the Fermi level. At 300 and 600 K the gap is too wide for the sums to give them."]}, "run_times": {"this_property": ["r²SCAN+SOC single point with band energies, 8 runs (12 atoms, 96 k-points): from 28 s (bands at 13 k-points) to 48 s (bands at 56 k-points) on 16 vCPUs (AMD EPYC), summing to 5.2 min.", "Gaussian-process model of a hybrid's correction to the bands, 3 runs: 1 to 2 s each on 4 vCPUs (Intel Xeon), summing to 5 s.", "HSE06+SOC single point with band energies, 5 runs (12 atoms, 3×3×3 k-mesh, bands at 6 k-points, light settings): 70 s to 1.8 min each on 32 vCPUs (AMD EPYC), summing to 7.3 min.", "BoltzTraP2, band interpolation and Boltzmann transport (12 atoms, 14 bands, 265 irreducible k-points): 10 s on 4 vCPUs (Intel Xeon).", "BoltzTraP2, band interpolation and search for valleys (12 atoms, 14 bands, 265 irreducible k-points): 9 s on 4 vCPUs (Intel Xeon).", "Together these used 5.3 vCPU-hours."]}}